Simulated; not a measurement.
{"formula": "YTiN2", "space_group": "R-3m", "property": "electric field gradients and quadrupole couplings", "method": {"name": "r²SCAN", "program": "dft", "known_error": "In our tests on 74 crystals, 83 quadrupole couplings of various elements lay typically 10% from the measured ones, and within 25% four times in five, though small ones can be far off."}, "notes": ["The gradients are for atoms at rest. Vzz is the tensor's principal value of largest size. A coupling is the size of eQVzz/h, for the isotope's tabulated quadrupole moment Q (Stone, IAEA, INDC(NDS)-0833, 2021)."], "caution": "Some of these results are doubtful; see the notes after them.", "structure": {"cell": {"a": 3.196, "c": 15.905}, "sites": [["Y", "3a", 0, 0, 0], ["Ti", "3b", 0, 0, 0.5], ["N", "6c", 0, 0, 0.2393]], "relaxed_in": "r²SCAN", "starting_structure": "a calculated one from the Alexandria database"}, "values": {"sites": {"Y": {"Vzz_1e21_V_per_m2": -4.77, "asymmetry": 0.0}, "Ti": {"Vzz_1e21_V_per_m2": -0.26, "asymmetry": 0.0, "isotope": "49Ti", "quadrupole_coupling_size_MHz": 1.57, "highest_NQR_line_MHz": 0.336}, "N": {"Vzz_1e21_V_per_m2": -0.36, "asymmetry": 0.0, "Vzz_axis": "along c", "isotope": "14N", "quadrupole_coupling_size_MHz": 0.176, "highest_NQR_line_MHz": 0.132}}}, "ground_state": {"method": "r²SCAN", "program": "dft", "energy_above_hull_meV_per_atom": 120, "magnetic_order": "none"}, "notes_on_the_results": {"notes": ["By Löwdin's projections, N's p orbital along the axis of Vzz holds 1.43 electrons, and the two across it 1.42 each on average. These counts move charge from anions to cations, so they compare only between sites with like neighbours, and to about 0.03 electron. In our tests an imbalance of under 0.2 electron followed the gradient poorly.", "At Y and Ti, a coarser mesh of k-points may change the gradient by up to a quarter, or by 0.04 × 10²¹ V/m² where it is small."]}, "run_times": {"this_property": ["r²SCAN single point with electric field gradients (4 atoms, 23,328 k-points): 10 s on 16 vCPUs (AMD EPYC).", "r²SCAN single point with electric field gradients (4 atoms, 8,788 k-points): 19 s on 4 vCPUs (AMD EPYC).", "r²SCAN single point (4 atoms, 5,324 k-points): 13 s on 4 vCPUs (AMD EPYC).", "Together these used 4.8 vCPU-minutes."]}}